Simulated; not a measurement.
{"property": "capture of carriers at a defect's level", "host": "diamond", "formula": "C", "space_group": "Fd-3m", "defect": "O on a site of C next to O on a site of C", "symbol": "O_C–O_C", "level": "(0/-1)", "series": ["Capture at the levels of O_C–O_C in diamond", "Capture at the (0/-1) level of O_C in diamond, alone and with a neighbouring defect"], "method": "Every value is calculated by DFT, and not measured, in our plane-wave PAW DFT code. Each is under its method's name: the screened hybrid HSE06; DD-r²SCAN, which is r²SCAN with a share of 1/ε∞ = 0.173 of unscreened exact exchange; the middle-range hybrid HISS; or plain r²SCAN, whose gap is too narrow. The cell has 216 sites, on r²SCAN's lattice, with a shifted 2×2×2 k-mesh and smooth cutoffs centred on 510 eV (HSE06 and HISS) and 540 eV (DD-r²SCAN and r²SCAN). Each charge's start came from a search of many sites, shapes and spins in r²SCAN and HSE06, on an earlier build. HSE06 relaxed those starts. To find two states that a downhill path joins, one charge's structure is then given the other charge and relaxed. Each method relaxed both states at those spins, and followed each along the line through the minima, with closed shells kept unpolarised. Lower electronic states were searched for at both minima's structures, and not at the other points. The points take a looser SCF tolerance than the default, which moved a test's energy by under 0.2 meV. Where the carrier leaves its orbital on the defect, the difference of the two curves is extended as a straight line. Levels have Kumagai and Oba's correction (Phys. Rev. B 89, 195205), and count from that method's own band edges. Cross-sections follow Alkauskas, Yan and Van de Walle (Phys. Rev. B 90, 075202), on each method's anharmonic curves. All take HSE06's electron–phonon coupling with the bands within 26 meV of the edge, uncorrected for the cell's charge, and a point charge's Sommerfeld factor at HSE06's harmonic mean mass. That analysis is by our own code. There is no spin–orbit coupling, dispersion term, vibrational entropy or narrowing of the gap by vibrations.", "lab_check": {"result": "This kind missed most of the marks that were set before it was compared with measurements. Only its levels passed. The figures are HSE06's, mostly for Si, Ge and GaN, and no gate oxide or silicon nitride was checked.", "levels": "Passed in HSE06 and DD-r²SCAN, and missed in the other two. 55 of 57 were found, and missed by 0.13 eV on average (10% of the gap), and by up to 0.67. DD-r²SCAN's missed by 0.13, HISS's by 0.18 and r²SCAN's by 0.28. Differences within a host missed by 0.14 eV, which is 90% of their mean size, though those over 0.2 eV had the right sign in 93% of pairs. The only three in oxides (Ga₂O₃ and ZnO) were all about 0.4 eV too shallow (34 to 71% of their depth). HSE06's gaps of GaN and AlN are 8% too narrow, and the other hybrids' 5 to 16% too wide. Oxides' gaps may be further off.", "relaxation_energies": "Missed. 20 were too large by 0.17 eV on average (53% of the measured mean), as an offset and not a factor, and the other hybrids' were larger still. In GaN about 0.07 eV of that comes from how the measured ones are defined. Changes within a host were good to 28%, and those over 0.1 eV had the right sign in 96% of pairs. Ten phonon energies were 37% too low, largely as they leave out the ions beyond the cell.", "light": "Missed. All 16 energies were too low, by 0.45 eV on average (17%; DD-r²SCAN's missed by 12% and HISS's by 11%) and by up to 1.3 in ZnO, though changes over 0.2 eV within a host all had the right sign. Ten widths in GaN were within 11% on average, but their order was unreliable.", "cross_sections": "Missed badly. 30 of 44 got a value. The 16 that release under three times their relaxation energy were off by a median factor of 10, and by up to 10⁵. The other 14 were off by a median factor of about 6,000, and by up to 10¹⁰ or more, nearly all too low, as were all 7 at attractive centres.", "barriers": "Missed. The cross-sections' own had a value for only 11, which missed by 0.02 eV on average, or as much as their size. Of the 16 classical barriers on the curves, 8 were under 0.1 eV, and the rest were 0.12 to 2.3 eV. So a high barrier or a small cross-section here doesn't show that the real capture is slow."}, "known_error": "A random sample, of 69 levels of 25 defects, was repeated in HSE06 in a cell about twice as large, at one k-point. In gaps over 2 eV the levels moved by 0.3% of the gap on average, the relaxation energies by 1.5% of their mean and the barriers by 5% of theirs. In narrower gaps those were 1.3%, 7% and 27%, the last mostly in a few cases. Cross-sections typically moved under twofold, but at worst by over 10⁵ (in Ge). By the later, fuller set of those repeats, about one in nine distances between the minima, and one in seven Huang–Rhys factors, moved by 10% or more. Searching 26 crossings in all coordinates changed their barriers by about 20% of their mean, and lowered 5 by over 0.1 eV. In a small cell, VASP's HSE06 repeated 172 sums of the two relaxation energies to 0.3% of their mean in the wider gaps, and to 0.5% in the narrower. In one more it ended in another electronic state, and was 55% higher. A barrier that rests on an extended curve is rough. Searching 61 defects again, with three times the random moves, found a lower state at 7 of their 183 stable charges (4%).", "definitions": "Q is the mass-weighted distance along the straight line from the higher charge's minimum (x = 0) to the lower's (x = 1). A charge's relaxation energy is its energy at the other's structure above its own minimum. Its phonon energy is from the cell's curvature along Q about that minimum, and its Huang–Rhys factor counts the phonons in its relaxation. A barrier on the curves is the least classical energy at which the two states meet, with the carrier at its band's edge. Tunnelling or a crossing off the line can make a real activation energy far lower, and a repulsive centre's field adds to it. Marcus's is (released − λ)²/4λ, for the mean relaxation energy λ, where the two are within twofold. A capture is inverted if it releases more than the final charge's relaxation energy. Light's energies are vertical ones, between the level and that band's edge. They're given where they lie in the gap and both charges keep the carrier on the defect, and don't show that it glows. A width is at half height, for a Gaussian. It takes one vibration along the line for all those in the cell, and so is narrower than they would give wherever soft and stiff ones both take part. A cross-section is for direct capture by many phonons alone, into one final structure, and is the coefficient over √(3kT/m), with the density-of-states mass. It leaves out capture through excited or hydrogen-like states, other vibrations, Auger capture and light, so a real one can be far larger. The carrier is taken to be in its band, though many oxides trap holes by themselves. A host's atom between the sites, with an empty site beside it, has sometimes just swung aside by about 1 Å, with its bonds whole. A small v is a vacancy.", "notes_with_values_in_HSE06_unless_they_name_another_method": ["Some of these results are doubtful; see the notes after them."], "band_gap_eV": {"HSE06": 5.3, "DD-r²SCAN": 5.59, "HISS": 6.02, "r²SCAN": 4.36}, "level_above_valence_band_eV": {"HSE06": 4.18, "DD-r²SCAN": 4.4, "HISS": 4.74, "r²SCAN": 3.62}, "distance_between_the_minima_u½Å": {"HSE06": 0.75, "DD-r²SCAN": 0.78, "HISS": 0.84, "r²SCAN": 0.56}, "longest_move_of_an_atom_Å": {"HSE06": 0.17, "DD-r²SCAN": 0.18, "HISS": 0.19, "r²SCAN": 0.12}, "states": [{"charge": 0, "net_spin_μB": 0, "structure_in_HSE06": "One O lies 0.38 Å from a 4-fold site of C, with 2 C at 1.39 Å. One O lies 0.38 Å from a 4-fold site of C, with 2 C at 1.39 Å. Those two atoms are 2.09 Å apart.", "relaxation_energy_eV": {"HSE06": 0.25, "DD-r²SCAN": 0.28, "HISS": 0.32, "r²SCAN": 0.15}, "phonon_energy_meV": {"HSE06": 62, "DD-r²SCAN": 63, "HISS": 63, "r²SCAN": 63}, "Huang_Rhys_factor": {"HSE06": 4.0, "DD-r²SCAN": 4.4, "HISS": 5.0, "r²SCAN": 2.3}}, {"charge": -1, "net_spin_μB": 1, "structure_in_HSE06": "One O lies 0.40 Å from a 4-fold site of C, with 2 C at 1.38 Å. One O lies 0.47 Å from a 4-fold site of C, with 2 C at 1.36 Å. Those two atoms are 2.07 Å apart.", "relaxation_energy_eV": {"DD-r²SCAN": 0.22, "HISS": 0.29}, "phonon_energy_meV": {"HSE06": 55, "DD-r²SCAN": 57, "HISS": 59, "r²SCAN": 55}, "Huang_Rhys_factor": {"HSE06": 3.1, "DD-r²SCAN": 3.9, "HISS": 4.9, "r²SCAN": 1.9}}], "electron_capture": {"reaction": "O_C–O_C(0) + e⁻ → O_C–O_C(-1)", "centre": "neutral", "energy_released_eV": {"HSE06": 1.11, "DD-r²SCAN": 1.18, "HISS": 1.28, "r²SCAN": 0.74}, "barrier_rests_on_an_extended_curve_in": "HSE06, DD-r²SCAN, HISS and r²SCAN", "barrier_on_the_curves_eV": {"HSE06": "over 1.6", "DD-r²SCAN": "over 1.6", "HISS": "over 1.1", "r²SCAN": "over 1.1"}, "Marcus's_barrier_eV": {"HSE06": 0.99, "DD-r²SCAN": 0.87, "HISS": 0.79, "r²SCAN": 0.76}, "emitted_light_eV": {"HSE06": 0.95, "DD-r²SCAN": 0.96, "HISS": 0.99, "r²SCAN": 0.64}, "its_width_at_0_K_eV": {"DD-r²SCAN": 0.23, "HISS": 0.29}, "absorbed_light_that_frees_the_carrier_eV": {"HSE06": 1.36, "DD-r²SCAN": 1.46, "HISS": 1.6, "r²SCAN": 0.89}, "no_cross_section": "The curves give none."}, "hole_capture": {"reaction": "O_C–O_C(-1) + h⁺ → O_C–O_C(0)", "centre": "attractive", "energy_released_eV": {"HSE06": 4.18, "DD-r²SCAN": 4.4, "HISS": 4.74, "r²SCAN": 3.62}, "barrier_on_the_curves_eV": {"HSE06": "over 2.5", "DD-r²SCAN": "over 2.5", "HISS": "over 2.5", "r²SCAN": "over 2.5"}, "Marcus's_barrier_eV": {"HSE06": "over 2.5", "DD-r²SCAN": "over 2.5", "HISS": "over 2.5", "r²SCAN": "over 2.5"}, "emitted_light_eV": {"HSE06": 3.93, "DD-r²SCAN": 4.13, "HISS": 4.42, "r²SCAN": 3.47}, "its_width_at_0_K_eV": {"HSE06": 0.29, "DD-r²SCAN": 0.31, "HISS": 0.33, "r²SCAN": 0.24}, "absorbed_light_that_frees_the_carrier_eV": {"HSE06": 4.35, "DD-r²SCAN": 4.63, "HISS": 5.03, "r²SCAN": 3.72}, "doubts_on_the_cross_section": "In HSE06 the capture releases over three times its relaxation energy, where one vibration gives far too little, and other routes usually take over. An attractive centre often captures much faster through its hydrogen-like states.", "direct_multiphonon_cross_section_at_300_K_cm²": {"HSE06": "under 1e-24", "DD-r²SCAN": "under 1e-24", "HISS": "under 1e-24", "r²SCAN": "under 1e-24"}, "in_HSE06": {"coupling_eV_per_u½Å": 0.077, "coupling_taken_at": "O_C–O_C(-1)", "Sommerfeld_factor_at_300_K": 16.0}}, "agreement_between_methods": {"the_level_lies": {"in the gap's upper half": "HSE06, DD-r²SCAN, HISS and r²SCAN"}, "the_electron's_capture_is": {"inverted": "HSE06, DD-r²SCAN, HISS and r²SCAN"}, "the_hole's_capture_is": {"inverted": "HSE06, DD-r²SCAN, HISS and r²SCAN"}, "range_of_λ_among_the_hybrids_as_percent_of_its_mean": 37}, "atoms_in_HSE06": {"orbital_that_takes_the_carrier": "By Löwdin's projections at x = 0.5 and one k-point, which can make like atoms differ, it has 63% on C5 (mostly p) and 8% on O2 (mostly p), and 6% on the half of the atoms that is furthest from the defect.", "bonds_and_near_distances_that_change_most_Å_from_0_to_-1": ["C1–O2 1.388 → 1.364", "C4–O2 1.388 → 1.364", "C5–C8 1.476 → 1.458", "C5–C9 1.476 → 1.458", "C5–C7 1.491 → 1.474", "C10–C6 1.525 → 1.513"], "columns": "atom | place at x = 0, in Å from the defect's middle | move to x = 1, in Å | moments at x = 0 and 1, in μB", "nearest_atoms": ["O1 | 0.46 -0.83 0.46 | 0.01 -0.01 0.01 | 0.10 0.11", "O2 | -0.46 0.83 -0.46 | 0.11 0.06 0.11 | -0.10 0.02", "C1 | -1.32 1.45 0.43 | 0.02 0.01 0.01 | -0.01 0.00", "C2 | 1.32 -1.45 -0.43 | -0.01 0.00 0.00 | 0.01 0.01", "C3 | -0.43 -1.45 1.32 | 0.00 0.00 -0.01 | 0.01 0.01", "C4 | 0.43 1.45 -1.32 | 0.01 0.01 0.02 | -0.01 0.00", "C5 | -1.48 -0.62 -1.48 | 0.01 0.01 0.01 | -0.52 0.04", "C6 | -0.43 2.27 1.35 | 0.00 0.02 0.01 | 0.01 0.01", "C7 | -2.24 0.42 -2.24 | 0.01 -0.02 0.01 | -0.03 0.00", "C8 | -0.46 -1.37 -2.24 | -0.02 0.00 0.00 | -0.03 0.00", "C9 | -2.24 -1.37 -0.46 | 0.00 0.00 -0.02 | -0.03 0.00", "C10 | -1.33 3.14 2.24 | 0.00 0.01 0.01 | 0.00 0.00"]}, "curves_in_HSE06": {"columns": "x | Q in u½Å | the cell's energy in eV above its own minimum, of O_C–O_C(0) | of O_C–O_C(-1). Brackets mark a point that the curve leaves out, as one charge's electrons are changing their state there or before it, and a dash one that wasn't obtained.", "points": ["-3.10 | -2.33 | 2.521 | (2.809)", "-2.23 | -1.68 | 1.382 | (1.641)", "-1.48 | -1.11 | 0.608 | (0.851)", "-0.74 | -0.56 | 0.148 | (0.378)", "0.00 | 0.00 | 0.000 | (0.169)", "0.25 | 0.19 | 0.016 | 0.105", "0.50 | 0.38 | 0.064 | 0.049", "0.75 | 0.56 | 0.141 | 0.013", "1.00 | 0.75 | 0.247 | 0.000", "1.84 | 1.38 | 0.808 | 0.153", "2.64 | 1.99 | 1.648 | 0.620", "3.42 | 2.58 | 2.777 | 1.427", "4.19 | 3.15 | 4.252 | 2.631"]}, "host_crystal": {"primitive_cell_Å": ["0.0000 1.7799 -1.7799", "-1.7799 -1.7799 0.0000", "0.0000 1.7799 1.7799"], "supercell_matrix": [[-3, 0, 3], [-3, 0, -3], [-3, -6, -3]], "nearest_image_Å": 10.7, "means_over_directions_in_r²SCAN": {"optical_permittivity": 5.78, "static_permittivity": 5.78}, "masses_of_one_band_and_valley_in_HSE06": {"electron": {"density_of_states": 0.48, "harmonic_mean": 0.37}, "hole": {"density_of_states": 0.61, "harmonic_mean": 0.33}}}, "notes_on_the_results": {"notes_with_values_in_HSE06_unless_they_name_another_method": ["In the search for starts O_C–O_C(0) had another spin within 0.1 eV, so its spin is undecided.", "In r²SCAN the search's lowest O_C–O_C(0) had a net spin of 2 μB, but that method's values here are at HSE06's spin.", "O_C–O_C(0) has opposed moments, and may be a broken-symmetry stand-in for its true spin state.", "In HSE06, DD-r²SCAN, HISS and r²SCAN O_C–O_C(-1) changes its electronic state on the way to the conduction band, probably as its remaining hole hops to the carrier's atom. Its curve is extended from before that change."]}, "run_times": ["HSE06 relaxation and search for lower electronic states in our DFT code, 3 runs (216 atoms): 32 to 40 s each on one H100.", "HSE06 in our DFT code: both charges' relaxations, the points of both curves, and the searches for lower electronic states (216 atoms): 319 s on one H100.", "HSE06 relaxation of the perfect supercell, and band edges in the primitive cell, in our DFT code (216 atoms): 13 s on one H100.", "HSE06 electron–phonon couplings with the band edges in our DFT code (216 atoms): 224 s on one H100.", "DD-r²SCAN in our DFT code: both charges' relaxations, the points of both curves, and the searches for lower electronic states (216 atoms): 440 s on one H100.", "DD-r²SCAN relaxation of the perfect supercell, and band edges in the primitive cell, in our DFT code (216 atoms): 15 s on one H100.", "HISS in our DFT code: both charges' relaxations, the points of both curves, and the searches for lower electronic states (216 atoms): 309 s on one H100.", "HISS relaxation of the perfect supercell, and band edges in the primitive cell, in our DFT code (216 atoms): 24 s on one H100.", "r²SCAN in our DFT code: both charges' relaxations, the points of both curves, and the searches for lower electronic states (216 atoms): 2,454 s on 32 vCPUs (Intel Xeon Platinum 8488C).", "r²SCAN relaxation of the perfect supercell, and band edges in the primitive cell, in our DFT code (216 atoms): 38 s on 32 vCPUs (Intel Xeon)."]}